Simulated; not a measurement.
{"formula": "SrCuInSe3", "space_group": "P2_1/m", "property": "effective masses", "method": {"name": "r²SCAN+rVV10 without spin–orbit coupling or phonons, as the bare bands' conductivity masses, averaged over each edge's carriers at 300 K", "program": "The DFT code and BoltzTraP2 26.3.1"}, "notes": ["A carrier's mass is the harmonic mean over directions.", "The distance to the next band is the least at one k-point, among the states within 0.1 eV of the edge.", "Values are capped at 50 mₑ. A heavier mass is only rough, and the interpolation's noise can make it far too light.", "Coordinates of k are in the reciprocal axes of the conventional cell.", "The remaining notes are on the crystal's structure and ground state.", "r²SCAN+rVV10 puts Cu's and Ag's filled d levels too high, so such a compound's gap is typically 0.6 to 1.1 eV too narrow, and can close."], "caution": "Some of these results are doubtful; see the notes after them.", "structure": {"cell": {"a": 8.383, "b": 4.06, "c": 8.783, "beta": 103.79}, "sites": [["Sr", "2e", 0.1845, 0.25, 0.2462], ["Cu", "2e", 0.065, 0.25, 0.574], ["In", "2e", 0.6677, 0.25, 0.153], ["Se", "2e", 0.1084, 0.25, 0.8641], ["Se", "2e", 0.5625, 0.25, 0.8388], ["Se", "2e", 0.7683, 0.25, 0.4693]], "relaxed_in": "r²SCAN+rVV10", "starting_structure": "a calculated one from the Open Quantum Materials Database"}, "values": {"electron_mass_mₑ": 0.2, "electron_masses_by_direction_mₑ": {"at 3° from a": 0.18, "along b": 0.19, "at 3° from the normal to the ab plane": 0.21}, "electron_density_of_states_mass_mₑ": 0.18, "effective_density_of_conduction_states_at_300_K_per_cm3": 2e+18, "conduction_bottom_at": "Γ", "distance_to_the_next_conduction_band_eV": 0.38, "hole_mass_mₑ": 1.0, "hole_masses_by_direction_mₑ": {"along b": 0.36, "at 2° from a": 16, "at 2° from the normal to the ab plane": "over 50"}, "hole_density_of_states_mass_mₑ": 4.0, "effective_density_of_valence_states_at_300_K_per_cm3": 2e+20, "valence_top_at": "zone-boundary point k = (0, 0, 0.5)", "distance_to_the_next_valence_band_eV": 0.39}, "ground_state": {"method": "r²SCAN+rVV10", "program": "dft", "energy_above_hull_meV_per_atom": 44, "magnetic_order": "none"}, "notes_on_the_results": {"notes": ["The valence band comes within 0.02 eV of its top at Γ too.", "Holes, whose edge lies at the zone-boundary point k = (0, 0, 0.5): 0.36 mₑ along b, 16.1 at 2° from a and 100 at 2° from the normal to the ab plane, with a harmonic mean of 1.04. Their band comes within 0.02 eV of that edge at Γ, where the gap counts as direct. Their density-of-states mass, with all bands and valleys, is 3.96 mₑ. At the edge's own wavevector, the next band lies 0.63 eV lower. Among the states within 0.1 eV of the edge, that vertical distance falls to about 0.39 eV.", "The gap of these bands, 0.58 eV, is well under HSE06's with spin–orbit coupling, 1.16, so a light band's mass is probably too light."], "on_the_method": {"known_error": "These bands' gap is far from HSE06's, which our tests don't cover, and a light band's mass can then be off by a factor of two or more."}}, "run_times": {"this_property": ["r²SCAN+rVV10 single point with band energies, 6 runs (12 atoms, 80 k-points): from 11 s (bands at 56 k-points) to 34 s (bands at 183 k-points) on 16 vCPUs, summing to 2.2 min.", "r²SCAN+rVV10 single point with band energies (12 atoms, 80 k-points, bands at 1 k-point): 17 s on 4 vCPUs (AMD EPYC).", "BoltzTraP2, band interpolation and Boltzmann transport (12 atoms, 4 bands, 571 irreducible k-points): 22 s on 4 vCPUs (AMD EPYC).", "Together these used 37 vCPU-minutes."]}}